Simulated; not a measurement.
{"formula": "Y2NiPtO6", "space_group": "P2_1/c", "property": "magnetic ground state among collinear orders", "method": {"name": "r²SCAN+U (U = 2.4 eV on Ni)", "program": "dft", "known_error": "On oxides and halides with a U in our tests, it told rightly whether a magnet has a net moment or is an antiferromagnet in 158 of 184, missed measured ordered moments by 0.3 μB on average, and gave an order to 10 of 11 that really have none. Its competing phases and elements may have used one too. Put on one zero, their energies agreed within 0.13 meV per atom in nine of ten, but about one magnetic run in fifty ended in another state."}, "notes": ["The moments are spins alone, and a site's is that within a sphere whose radius is about 0.4 of its atom's shortest bond.", "A label such as O1 counts that element's sites, in the structure's order.", "The values with spin–orbit coupling rest on a further run, with no atom moved and the spins started along c. All the others leave it out.", "In our tests on oxides of divalent Mn or Ni, the gap in r²SCAN with a U was mostly too narrow, by up to 1.8 eV."], "caution": "Some of these results are doubtful; see the notes after them.", "values": {"magnetic_order": "ferromagnetic", "kind_of_order_is_decided_in_this_method": true, "net_moment_μB_per_formula_unit": 2.0, "magnetisation_T": 0.2, "site_moments_μB": {"Ni": 1.66, "Pt": 0.05, "O1": 0.04, "O2": 0.03, "O3": 0.04}, "with_spin_orbit": {"sizes_of_spin_moments_μB": {"Ni": 1.66}, "net_spin_moment_μB_per_formula_unit": 1.99}, "without_it_on_the_same_k_points": {"sizes_of_spin_moments_μB": {"Ni": 1.66}, "net_spin_moment_μB_per_formula_unit": 2.0}, "list_of_orders": [{"order": "parallel spins", "energy_meV_per_magnetic_atom": 0}, {"order": "spins opposed in all of the Ni–Ni pairs at 5.28 Å, half at 5.44 Å and none at 5.70 Å", "energy_meV_per_magnetic_atom": 1.0}, {"order": "spins opposed in none of the Ni–Ni pairs at 5.28 Å, half at 5.44 Å and all at 5.70 Å", "energy_meV_per_magnetic_atom": 1.5}, {"order": "spins opposed in all of the Ni–Ni pairs at 5.28 Å, half at 5.44 Å and all at 5.70 Å", "energy_meV_per_magnetic_atom": 1.6}]}, "structure": {"cell": {"a": 5.278, "b": 5.7, "c": 9.252, "beta": 124.73}, "sites": [["Y", "4e", 0.2736, 0.078, 0.7495], ["Ni", "2a", 0, 0, 0], ["Pt", "2d", 0.5, 0, 0.5], ["O", "4e", 0.1276, 0.047, 0.2513], ["O", "4e", 0.2456, 0.6907, 0.0594], ["O", "4e", 0.3799, 0.1956, 0.0607]], "relaxed_in": "r²SCAN+U (U = 2.4 eV on Ni)", "starting_structure": "a calculated one from the Alexandria database"}, "ground_state": {"method": "r²SCAN+U", "program": "dft", "energy_above_hull_meV_per_atom": 23}, "notes_on_the_results": {"notes": ["By their coarse meshes of k-points, the list's energies can be several meV off.", "This is the lowest state found from nine collinear starts. The list's distances and energies, per Ni, are from rougher runs with fewer k-points, on the structure relaxed from parallel spins. With the full k-points, and relaxed only where that promised a gain, the best other state of short period lies 1.4 meV per Ni higher. An order that turns over less often, as with two layers up and two down, lies closer to parallel spins, at +1.0 meV per Ni with the full k-points, but isn't counted as the best other state. The list leaves out further states, from +1.7 up."]}}